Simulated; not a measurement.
{"formula": "Cs2K4Cu2O5", "space_group": "C2/m", "property": "refractive index and optical absorption", "method": {"name": "r²SCAN by independent particles, moved to HSE06's gap, without excitons, local fields, phonons or spin–orbit coupling", "program": "dft", "known_error": "We have no test on magnets, and in our tests on 54 other crystals with direct gaps over 1.2 eV, it missed the refractive index measured below the gap by 3% on average."}, "notes": ["The onsets share the error of HSE06's gap. In our tests on nine magnetic oxides of copper, HSE06's gap was always wider than the measured one, by 1.4 eV on average.", "Coordinates of k are in the reciprocal axes of the conventional cell.", "The remaining notes are on the crystal's structure and ground state.", "r²SCAN binds monovalent Cu in oxides too weakly against divalent Cu and the metal, by about 0.1 eV for each Cu atom in our test against measurement. So it makes Cu₂O unstable against CuO and Cu, though the real one is stable.", "r²SCAN can choose the wrong magnetic order, or give one to a crystal that really has none."], "caution": "Some of these results are doubtful; see the notes after them.", "structure": {"cell": {"a": 6.887, "b": 11.491, "c": 6.76, "beta": 92.14}, "sites": [["Cs", "4i", 0.3223, 0, 0.7135], ["K", "4g", 0, 0.2298, 0], ["K", "4h", 0, 0.2273, 0.5], ["Cu", "4i", 0.2013, 0, 0.2026], ["O", "2a", 0, 0, 0], ["O", "8j", 0.2251, 0.3512, 0.7371]], "relaxed_in": "r²SCAN", "starting_structure": "a calculated one from the Open Quantum Materials Database"}, "values": {"refractive_index_at_long_wavelengths": 1.87, "electronic_permittivity": 3.51, "refractive_index_at_589_nm": 1.98, "refractive_index_at_589_nm_by_polarisation": {"at 43° from c": 1.72, "along b": 1.92, "at 45° from a": 2.27}, "birefringence_at_long_wavelengths": 0.378, "birefringence_at_589_nm": 0.55, "abbe_number": 8.9, "onset_of_direct_absorption_at_1_per_μm_eV": 2.87, "onset_above_band_gap_eV": 0.08, "onset_of_direct_absorption_at_10_per_μm_eV": 3.56, "direct_absorption_at_589_nm_per_μm": 0, "efficiency_of_an_ideal_solar_cell_0.5_μm_thick_by_direct_absorption_percent": 3.5}, "ground_state": {"method": "r²SCAN", "program": "dft", "energy_above_hull_meV_per_atom": 22, "magnetic_order": "antiferromagnetic"}, "notes_on_the_results": {"notes": ["Every transition is moved up by 2.07 eV, which makes the least direct gap 2.85 eV, as in HSE06. The band gap in HSE06 is 2.80 eV, and without phonons nothing is absorbed between the two.", "The transition across r²SCAN's least direct gap, at a point near k = (0.25, 0, 0.29), is forbidden or nearly so: its Kane energy 2|p|²/m is under 0.01 eV. No transition at that point up to 3.0 eV higher has a mean Kane energy of 1 eV.", "Some polarisation reaches 1 per μm at 2.85 eV, but from 3.01 to 3.27 eV none does, and only at 3.35 eV do they all. The first polarisation lies along b and the last at 32° from c, 90° apart. In between, the strongest absorption falls back to 0.00 per μm, at 3.19 eV.", "Up to 10 eV, the mean ε₂, smoothed by 0.1 eV, has 6 peaks, of which the lowest in energy and the most prominent are 10 at 3.7 eV, 1.2 at 4.4 eV, 3.3 at 5.0 eV and 2.9 at 6.9 eV.", "Sunlight (AM1.5G) offers 3.1 mA/cm² above the band gap of 2.80 eV, of which a film 500 nm thick on a mirror, with no reflection at its front, absorbs 1.6 by direct transitions. With only the radiative loss of a perfect absorber with that gap, a film's efficiency would be 3.5%. That is as uncertain as the absorption near the edge.", "The shift exceeds the gap that it corrects, so the strength of the absorption near the edge is uncertain. Where that absorption is strong, the index is uncertain too, even at long wavelengths. In a magnet one shift for all transitions is crude, and those within an ion's own shell, which colour many such crystals, are missing.", "A weaker band lies below the main absorption, and the onset at 1 per μm may be either's.", "The remaining notes are on the crystal's structure and ground state.", "Against the structure on which the magnetic orders were first compared, the lowest one's relaxation strains the crystal by up to 1.2% and shifts atoms by up to 0.11 Å.", "Without a U, the gap in r²SCAN of a compound with moments on an open d shell can be several times too narrow."]}, "run_times": {"this_property": ["HSE06 single point with band energies (13 atoms, 3×3×3 k-mesh, bands at 9 k-points, spin-polarised): 88 s on 16 vCPUs (Intel Xeon).", "r²SCAN single point with independent-particle optics (13 atoms, 144 k-points, 36-point k-mesh for the optics, 113 bands, k·p interpolation between the k-points, spin-polarised): 60 s on 16 vCPUs (Intel Xeon).", "r²SCAN single point with independent-particle optics (13 atoms, 144 k-points, 1 k-point for the optics, 19 empty bands, spin-polarised): 92 s on 16 vCPUs (Intel Xeon).", "Together these used 64 vCPU-minutes."]}}